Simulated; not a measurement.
{"material": "amorphous SiO₂/largely crystalline HfO₂ with an oxide layer of 75% Dy and 25% Sr", "family": "dipole layers between amorphous silica and largely crystalline hafnia", "design": {"dopant": "Dy", "codopant": "Sr", "share": 25}, "added_cations_1e14_per_cm2": {"Dy": 5.44, "Sr": 1.81}, "method": "Learned potentials made this structure. NEP89 quenched the two films, and PET-MAD relaxed them, and then, with every mass set to 25 u, melted the middle of the stack at 5000 K, held it at 3200 K for 4.5 ps, cooled it to 1400 K in 9 ps and then to 100 K, and relaxed it. r²SCAN in our DFT code at 500 eV (PAW, Γ point, dipole correction) then relaxed it for up to 12 steps, towards 0.12 eV/Å. Atoms tagged 0 stayed where the potentials put them, and those tagged 2 moved as one body. The undoped stacks' and crystalline oxides' values were calculated beforehand in our DFT code, with the same PAW files. A threshold shift is the vacuum step of a blank, which is the same stack with a layer of HfO₂, less this stack's. The learned potential is poor for open 4f shells, so it melted Y in place of Dy, and only the DFT relaxation tells the two apart. There Dy is trivalent, with its 4f electrons held in the core, so their levels are left out of the gap.", "check_against_measurements": "This method missed its check: for six elements, differences between mean shifts were 0.32 V off, where 0.25 was allowed and predicting no change gives 0.44. That supports a large change's direction, and not its size. The other quantities are unchecked. Measured with Dy alone, in other stacks: about −0.25 V from a 1 nm cap, of which an unknown share reached the interface (Van Elshocht et al., Journal of Vacuum Science and Technology B 27, 209, 2009). Measured with Sr alone, in other stacks: the most negative of five caps of unknown dose (Kirsch et al., Applied Physics Letters, 2008), whose shifts were 0.25 to 0.6 V in size (Sivasubramani et al., VLSI Symposium 2007).", "limits": "There is no silicon channel, gate metal or fixed charge, and the layer was put at the interface by hand. The potentials have no explicit long-range electrostatics. PET-MAD's energies favour large dipoles more than r²SCAN's do, so it probably exaggerates differences between layers. The slab's free faces can set its gap. The melt's height is fixed by an assumed volume for each oxide, which the added thickness mostly repeats.", "note": "This is one small glass. Its step scatters from glass to glass by 0.6 to 1.2 V, depending on the layer, so only the mean of many is a prediction. A state's shares are as our DFT code divides it among the atoms, and another division would give other shares.", "caution": "Some of these results are doubtful; see the notes after them.", "zero_of_the_shifts": "The blank only adds HfO₂ to HfO₂, which should shift nothing, yet its vacuum step lies 0.26 ± 0.05 V from that of the stack with no layer, for an unknown cause. So the zero of these shifts is unsure by about that much, and those from the blank were mostly more negative than the measured ones.", "threshold_shift_of_all_cells_V": {"mean": -0.654, "standard_error": 0.077, "cells": 128, "mean_from_the_stack_with_no_layer": -0.39}, "r2SCAN": {"vacuum_step_hafnia_less_silica_eV": -0.475, "slab_gap_eV": 4.346, "highest_filled_state_shares": {"O": 0.95, "Si": 0.0, "Hf": 0.04, "Sr": 0.0, "Dy": 0.01}, "lowest_empty_state_shares": {"O": 0.39, "Si": 0.0, "Hf": 0.61, "Sr": 0.0, "Dy": 0.0}, "threshold_shift_V": -1.018, "largest_force_left_eV_per_angstrom": 0.046, "dopants": {"Dy": {"effective_coordination_number": 5.19, "oxygen_bond_angstrom": 2.242, "share_of_its_oxygens_on_Si": 0.41, "share_of_its_oxygens_on_Hf": 0.66}, "Sr": {"effective_coordination_number": 5.19, "oxygen_bond_angstrom": 2.551, "share_of_its_oxygens_on_Si": 0.36, "share_of_its_oxygens_on_Hf": 0.82}}, "Si_O_Si_bridges": 42, "oxygens_on_one_Si": 12, "O_O_bonds": 0}, "HSE06_on_that_structure": {"vacuum_step_hafnia_less_silica_eV": -0.592, "slab_gap_eV": 5.357}, "structure_from_the_learned_potentials": {"cell_angstrom": [10.5, 10.5, 29.0], "elements": "O Si Si O O Si Si O O Si O O Si O O O O O Si O O O O O O O O O Si O O Si O O O Si Si O O O Si O O O Si O O Si O O Si Si Si O Si O O O O Si O O Si Si Si O Si Si O O O O Hf Hf O Hf Hf O O O Hf Hf O O O O O O O O O O Hf O O O Hf Hf Hf O O O O O O Hf O Hf O O O O O O O O O Hf Hf Hf O O O Hf O O O Hf O O Hf Hf Hf O O Hf O O Hf O O Hf O Hf O O O Sr O Dy Dy Dy O O Dy O Dy O O O O Dy Sr", "tags": "1000101111101001001100001010101011101111000010000101110001101010001001101211121122121222121222211212211122211212112222212111111212112122221111221111111111111111111", "positions_angstrom": [[0.039, 0.226, 9.858], [2.773, 7.508, 6.03], [5.548, 6.995, 6.834], [3.584, 1.217, 7.775], [3.906, 2.426, 13.798], [3.217, 6.475, 8.54], [10.397, 4.518, 10.372], [4.149, 5.098, 12.805], [6.175, 8.217, 10.259], [6.102, 9.797, 10.38], [7.615, 2.581, 9.228], [2.497, 7.604, 7.63], [4.164, 4.008, 13.997], [8.548, 8.969, 5.872], [0.393, 4.509, 6.609], [2.468, 1.278, 10.181], [6.854, 7.806, 7.346], [10.115, 5.268, 8.972], [3.881, 1.19, 9.375], [6.45, 9.256, 14.476], [9.142, 8.653, 8.442], [6.147, 5.694, 6.072], [2.276, 0.732, 5.643], [8.913, 0.657, 7.409], [0.891, 5.633, 11.033], [10.33, 0.14, 5.265], [4.682, 10.34, 9.753], [8.212, 4.478, 7.316], [3.471, 1.098, 14.673], [4.796, 1.503, 5.493], [9.033, 4.428, 11.2], [2.027, 4.667, 6.562], [3.023, 6.772, 10.121], [0.696, 1.405, 12.221], [4.873, 2.41, 9.842], [0.05, 9.358, 8.863], [6.126, 3.306, 9.367], [6.108, 10.158, 12.002], [7.368, 0.048, 9.62], [4.689, 8.016, 12.824], [6.69, 4.342, 6.773], [7.545, 0.778, 5.149], [4.416, 7.71, 5.878], [2.776, 3.269, 6.153], [0.9, 1.457, 10.598], [5.593, 3.934, 7.915], [2.401, 5.958, 5.594], [9.656, 5.201, 7.424], [9.346, 6.672, 6.813], [1.846, 0.992, 14.644], [8.824, 0.057, 5.877], [7.551, 4.535, 11.828], [1.486, 7.155, 10.794], [0.767, 8.153, 9.726], [1.202, 10.078, 5.97], [2.55, 5.073, 8.05], [4.798, 6.534, 8.194], [1.693, 7.839, 12.196], [7.185, 6.033, 12.382], [6.364, 1.635, 5.906], [6.419, 4.44, 10.529], [6.475, 1.238, 7.488], [0.544, 1.686, 13.839], [3.366, 1.736, 6.26], [7.773, 1.135, 8.471], [0.888, 9.844, 7.56], [5.354, 9.433, 13.281], [8.456, 7.984, 7.138], [6.737, 3.186, 5.661], [6.268, 6.126, 16.545], [0.461, 2.99, 10.16], [1.851, 8.677, 5.377], [4.392, 8.238, 19.688], [4.65, 2.209, 23.425], [3.927, 1.146, 16.252], [8.153, 1.251, 19.672], [1.367, 5.987, 18.905], [2.899, 1.061, 23.85], [2.357, 5.216, 17.352], [4.521, 6.788, 18.232], [2.897, 10.126, 22.322], [6.402, 10.125, 22.32], [10.113, 9.05, 16.085], [4.65, 3.462, 21.844], [6.837, 10.21, 20.181], [6.402, 8.752, 23.79], [9.9, 8.751, 23.802], [8.161, 8.714, 21.839], [5.357, 4.2, 15.099], [2.898, 6.313, 23.851], [2.447, 7.514, 19.671], [4.65, 0.737, 22.035], [9.897, 4.871, 22.326], [8.149, 5.99, 22.031], [6.401, 1.06, 23.848], [3.068, 9.945, 20.137], [6.317, 5.813, 18.699], [4.649, 7.46, 23.422], [9.317, 7.419, 16.79], [1.142, 8.714, 21.839], [8.152, 3.464, 21.842], [9.812, 9.883, 20.202], [6.042, 4.631, 20.262], [8.346, 3.912, 16.272], [1.149, 0.741, 22.033], [2.896, 4.873, 22.329], [4.648, 5.987, 22.036], [1.002, 2.956, 19.762], [4.682, 9.423, 18.076], [6.401, 3.502, 23.797], [2.773, 2.111, 19.418], [8.152, 0.74, 22.03], [9.956, 1.927, 20.179], [7.682, 3.038, 18.869], [1.149, 3.462, 21.846], [2.896, 8.753, 23.79], [6.4, 6.312, 23.849], [8.152, 2.207, 23.424], [6.4, 4.874, 22.326], [3.558, 0.588, 18.267], [4.651, 8.712, 21.839], [8.509, 0.713, 17.823], [2.735, 4.64, 20.079], [4.236, 5.516, 16.524], [10.475, 4.776, 19.821], [1.525, 10.418, 18.06], [8.291, 6.007, 18.562], [8.151, 7.46, 23.422], [0.043, 7.693, 18.772], [9.895, 3.499, 23.8], [9.118, 4.165, 18.066], [1.122, 9.183, 19.627], [1.146, 7.46, 23.423], [5.167, 1.674, 18.858], [9.896, 6.308, 23.851], [9.9, 10.122, 22.324], [9.9, 1.056, 23.851], [1.147, 5.988, 22.035], [4.475, 3.372, 19.696], [4.136, 10.342, 13.907], [3.983, 7.252, 15.552], [1.015, 4.661, 15.712], [2.9, 3.502, 23.801], [1.149, 2.207, 23.428], [6.23, 7.398, 19.97], [5.04, 4.2, 17.942], [8.52, 6.978, 15.074], [8.951, 9.078, 13.898], [10.432, 5.65, 17.193], [8.152, 8.404, 19.654], [10.333, 0.605, 16.69], [2.791, 6.841, 13.768], [0.348, 2.998, 17.745], [2.974, 4.613, 14.991], [5.356, 6.59, 11.304], [9.819, 0.858, 14.481], [5.798, 8.325, 16.401], [7.696, 8.383, 17.508], [7.363, 3.587, 13.079], [0.534, 3.222, 14.356], [0.918, 6.26, 14.728], [7.398, 5.142, 14.722], [6.438, 2.31, 16.802]]}, "structure_after_r2SCAN": {"cell_angstrom": [10.5, 10.5, 29.0], "elements": "O Si Si O O Si Si O O Si O O Si O O O O O Si O O O O O O O O O Si O O Si O O O Si Si O O O Si O O O Si O O Si O O Si Si Si O Si O O O O Si O O Si Si Si O Si Si O O O O Hf Hf O Hf Hf O O O Hf Hf O O O O O O O O O O Hf O O O Hf Hf Hf O O O O O O Hf O Hf O O O O O O O O O Hf Hf Hf O O O Hf O O O Hf O O Hf Hf Hf O O Hf O O Hf O O Hf O Hf O O O Sr O Dy Dy Dy O O Dy O Dy O O O O Dy Sr", "tags": "1000101111101001001100001010101011101111000010000101110001101010001001101211121122121222121222211212211122211212112222212111111212112122221111221111111111111111111", "positions_angstrom": [[0.043, 0.237, 9.811], [2.773, 7.508, 6.03], [5.548, 6.995, 6.834], [3.584, 1.217, 7.775], [3.925, 2.354, 13.564], [3.217, 6.475, 8.54], [10.452, 4.5, 10.347], [4.21, 5.03, 12.59], [6.264, 8.187, 10.163], [6.129, 9.756, 10.306], [7.64, 2.582, 9.201], [2.497, 7.604, 7.63], [4.223, 3.93, 13.778], [8.548, 8.969, 5.872], [0.393, 4.509, 6.609], [2.506, 1.224, 10.151], [6.854, 7.806, 7.346], [10.115, 5.268, 8.972], [3.916, 1.145, 9.356], [6.472, 9.204, 14.315], [9.142, 8.653, 8.442], [6.147, 5.694, 6.072], [2.276, 0.732, 5.643], [8.913, 0.657, 7.409], [0.933, 5.624, 11.013], [10.33, 0.14, 5.265], [4.712, 10.276, 9.652], [8.212, 4.478, 7.316], [3.497, 1.063, 14.494], [4.796, 1.503, 5.493], [9.094, 4.365, 11.17], [2.027, 4.667, 6.562], [3.027, 6.787, 10.112], [0.719, 1.366, 12.121], [4.914, 2.356, 9.833], [0.05, 9.358, 8.863], [6.138, 3.276, 9.341], [6.099, 10.149, 11.9], [7.398, 0.045, 9.605], [4.714, 7.973, 12.65], [6.69, 4.342, 6.773], [7.545, 0.778, 5.149], [4.416, 7.71, 5.878], [2.776, 3.269, 6.153], [0.941, 1.45, 10.526], [5.593, 3.934, 7.915], [2.401, 5.958, 5.594], [9.656, 5.201, 7.424], [9.346, 6.672, 6.813], [1.868, 0.966, 14.517], [8.824, 0.057, 5.877], [7.59, 4.483, 11.739], [1.488, 7.166, 10.777], [0.756, 8.141, 9.702], [1.202, 10.078, 5.97], [2.55, 5.073, 8.05], [4.798, 6.534, 8.194], [1.66, 7.876, 12.163], [7.244, 5.986, 12.282], [6.364, 1.635, 5.906], [6.463, 4.435, 10.446], [6.475, 1.238, 7.488], [0.557, 1.648, 13.722], [3.366, 1.736, 6.26], [7.773, 1.135, 8.471], [0.888, 9.844, 7.56], [5.356, 9.383, 13.151], [8.456, 7.984, 7.138], [6.737, 3.186, 5.661], [6.35, 6.041, 16.312], [0.541, 2.99, 10.081], [1.851, 8.677, 5.377], [4.498, 8.176, 19.435], [4.751, 2.136, 23.159], [3.998, 1.15, 16.047], [8.24, 1.179, 19.436], [1.456, 5.924, 18.696], [3.0, 0.987, 23.583], [2.453, 5.155, 17.143], [4.632, 6.735, 17.976], [2.998, 10.053, 22.056], [6.503, 10.052, 22.054], [10.204, 8.986, 15.897], [4.75, 3.389, 21.578], [6.924, 10.129, 19.922], [6.502, 8.679, 23.524], [10.001, 8.678, 23.536], [8.261, 8.641, 21.573], [5.411, 4.11, 14.882], [2.998, 6.24, 23.585], [2.552, 7.458, 19.404], [4.75, 0.664, 21.768], [9.998, 4.798, 22.06], [8.25, 5.916, 21.765], [6.501, 0.987, 23.582], [3.173, 9.881, 19.884], [6.409, 5.751, 18.464], [4.75, 7.386, 23.156], [9.416, 7.34, 16.572], [1.242, 8.64, 21.573], [8.253, 3.391, 21.576], [9.911, 9.837, 19.938], [6.146, 4.556, 20.008], [8.445, 3.845, 16.071], [1.249, 0.667, 21.767], [2.997, 4.8, 22.063], [4.749, 5.914, 21.77], [1.11, 2.892, 19.512], [4.773, 9.362, 17.825], [6.502, 3.428, 23.53], [2.874, 2.042, 19.187], [8.252, 0.667, 21.764], [10.05, 1.875, 19.889], [7.762, 2.961, 18.627], [1.249, 3.389, 21.58], [2.996, 8.679, 23.524], [6.5, 6.238, 23.583], [8.252, 2.134, 23.158], [6.5, 4.8, 22.06], [3.653, 0.523, 18.044], [4.751, 8.639, 21.573], [8.575, 0.629, 17.591], [2.825, 4.575, 19.824], [4.313, 5.42, 16.301], [10.552, 4.706, 19.605], [1.626, 10.355, 17.824], [8.381, 5.943, 18.316], [8.252, 7.386, 23.156], [0.12, 7.627, 18.562], [9.996, 3.426, 23.534], [9.208, 4.095, 17.872], [1.218, 9.115, 19.378], [1.247, 7.387, 23.157], [5.269, 1.605, 18.622], [9.997, 6.235, 23.585], [10.0, 10.048, 22.058], [10.0, 0.983, 23.585], [1.248, 5.915, 21.769], [4.575, 3.298, 19.453], [4.121, 10.266, 13.764], [4.072, 7.153, 15.32], [1.096, 4.586, 15.556], [3.0, 3.429, 23.535], [1.249, 2.133, 23.162], [6.333, 7.335, 19.721], [5.128, 4.128, 17.705], [8.613, 6.914, 14.855], [9.006, 9.024, 13.734], [10.526, 5.584, 17.01], [8.257, 8.338, 19.396], [10.421, 0.538, 16.51], [2.837, 6.741, 13.606], [0.467, 2.963, 17.484], [3.03, 4.541, 14.762], [5.432, 6.542, 11.192], [9.834, 0.813, 14.344], [5.861, 8.228, 16.214], [7.785, 8.303, 17.255], [7.353, 3.503, 12.944], [0.553, 3.188, 14.183], [0.983, 6.196, 14.58], [7.472, 5.084, 14.58], [6.54, 2.224, 16.564]]}, "notes_on_the_results": {"known_limit": "Where our DFT code holds a lanthanide's 4f shell in the core, it uses pslibrary's PAW files with an added f projector. That projector was set by agreement with VASP, so a repeat in VASP isn't wholly independent. "}, "run_times": ["melt and quench of 2 cells with the learned potential PET-MAD, 64 runs (163 atoms): 3,008 to 5,317 s each on 4 vCPUs (AMD EPYC, Intel Xeon).", "r²SCAN relaxation in our DFT code, 128 runs (163 atoms): 132 to 800 s each on 16 vCPUs (AMD EPYC, Intel Xeon).", "HSE06 single point in our DFT code, 4 runs (163 atoms): 485 to 1,202 s each on 16 vCPUs (AMD EPYC, Intel Xeon)."]}